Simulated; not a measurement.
{"formula": "Cu2FeF6", "space_group": "P2_1/c", "property": "band gap", "method": {"name": "HSE06, without phonons or spin–orbit coupling", "program": "dft", "known_error": "In our tests on 44 magnetic insulators of 3d metals, HSE06 missed the measured gap, mostly an edge of absorption, by 0.7 eV on average, and was usually too wide."}, "notes": ["Whether the gap is direct is judged in the zone of the magnetic cell, which is 4 times as large as the crystal's primitive cell and folds its bands.", "HSE06 can hold up moments and open a false gap in a compound that is really a metal, as many with one d electron or a mixed valence are.", "The remaining notes are on the crystal's structure and ground state.", "r²SCAN+U can choose the wrong magnetic order, or give one to a crystal that really has none.", "With a U, an order of the d orbitals can distort a crystal far more than it really does."], "caution": "The crystal's structure or ground state is in some doubt; see the notes after the results.", "structure": {"cell": {"a": 5.726, "b": 4.566, "c": 10.133, "beta": 123.42}, "sites": [["Cu", "4e", 0.3225, 0.0026, 0.8209], ["Fe", "2a", 0, 0, 0], ["F", "4e", 0.0245, 0.7425, 0.1657], ["F", "4e", 0.318, 0.2483, 0.1711], ["F", "4e", 0.3373, 0.6898, 0.4992]], "relaxed_in": "r²SCAN+U (U = 2.5 eV on Fe)", "starting_structure": "a calculated one from the Alexandria database"}, "values": {"band_gap_eV": 1.48, "gap_type": "direct", "least_direct_gap_eV": 1.48, "sizes_of_the_largest_moments_within_atomic_spheres_μB": {"Fe": 3.48, "Cu": 0.81, "F": 0.1}}, "ground_state": {"method": "r²SCAN+U", "program": "dft", "energy_above_hull_meV_per_atom": 60, "band_gap_eV": 0.31, "magnetic_order": "antiferromagnetic", "kind_of_order_is_decided_in_this_method": false}, "notes_on_the_results": {"notes": ["The remaining notes are on the crystal's structure and ground state.", "The crystal's relaxation began in space group Pnnm with 18 atoms in the primitive cell, and didn't keep that symmetry.", "The magnetic order is undecided, since the lowest states are too close to rank with confidence.", "The gap depends on the order: in r²SCAN+U and on the same k-points, another state, with a net moment of 6.0 μB per formula unit, has a gap that is 0.07 eV narrower."]}, "run_times": {"this_property": ["HSE06 single point with band energies (72 atoms, 6 k-points, bands at 1 k-point, spin-polarised): 3.6 min on 32 vCPUs (AMD EPYC)."]}}